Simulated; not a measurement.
{"series": "Added F atoms in amorphous In–Ga–Zn oxides with In:Ga = 5:1", "what_changes": "Zn's share of the cations, and the rate of cooling where the members' names differ in it", "about": "These values are gathered from the members' own records, and the series may have further members that aren't given here. A pair of members is compared in the methods that have both. The methods disagree on it if two put it in opposite orders, each by more than any stated margin, and it's otherwise too close to tell if one is within that margin. Signs are counted likewise. A percentage is null where the mean size is within the margin. Agreement between methods doesn't show that they're right.", "quantities": [{"quantity": "the mean over sites of the barrier of the lowest hop found at charge −1 (F moves to another place), in eV", "methods_and_checks": ["Plane-wave PAW DFT in our DFT code, in periodic amorphous cells of about 72 metal atoms that a learned potential quenched and r²SCAN relaxed. r²SCAN found the structures, and the hybrids are single points there. DD-PBE0 has 1/ε∞ of exact exchange, and HISS is a double range-separated hybrid. Each site is an O that was chosen at random, apart from its cell's others. \"HSE06, relaxed\" is no single point, but has each structure converged again in HSE06. At each charge DFT relaxed starting structures about the site. Where a first round of those gave a form of the wanted sort, with an even number of electrons, a learned potential proposed more. The lowest form of that sort was taken, which needn't be the lowest in the cell. Where hops were searched, it then settled, step by step, into any lower minimum that it reaches with its charge kept, either over less than 0.2 eV or, if that minimum is no hop away, by a way no higher than its lowest hop. The film wasn't annealed about it. Only the ion F⁻ was searched, between the film's atoms or in the place of an O that it pushes out. The first starts lay within about 3.5 Å of the chosen O, and were followed wherever they relaxed to. A hop moves the defect by over 1.5 Å, or changes which anions are bonded to each other. It keeps its charge all the way, and in r²SCAN has a barrier back of at least 0.15 eV. Ways on which the charge leaves for a band weren't aimed at, and don't count. A move of under 2.5 Å counts only if the ion both loses a metal and gains one. Changing places with an O was hardly searched. A hop may only cross the void that it's in, and leaving that can take several times as much, so the lowest doesn't show how mobile it is. A hop's barrier is r²SCAN's highest saddle over the start, with no zero-point energy or correction for images. Where it has several, those within 0.1 eV of that one were tested too, and some lower ones, as where its prefactor is large. Its rate adds the waiting time over any of them that lengthens the wait by a quarter or more in some method. An untested one may still be the slowest. A rate is along that one way, and counts no time in any minimum but the start. A hop's end may fall further. A single hop may be undone, so these aren't the activation energies of diffusion. A hop is a site's lowest of its sort in r²SCAN, even where the defect would sooner ionise. A site has no value where none of that sort was converged, and may have none where its search suggests a lower one, so those that have one needn't be typical. Nor has it one in a method in which the hop is shallow, with a filled level at its start or a counted saddle over the conduction edge or within 0.3 eV of it. Of a site's hops that end with the same sort of bonds among anions, only the lowest counts, and none does where a lower way was left unjoined. Two sites that lead to one form and hop count once. The methods share their sites, so they can agree on a difference that is only the sites' scatter. At 14 sites of seven such defects in two compositions, r²SCAN's search was repeated with about twice the starts and paths. Two, of F and Cl in an O's place, found lower starts and hadn't ended. Of the others' 14 lowest barriers, eight stayed within 0.05 eV, and six fell, by 3 to 23%, so a lower hop is often missed. Converged again in cells four times as large, in r²SCAN at the lower cutoff, 13 barriers moved by 0.06 eV (root mean square; 4% of their mean), and one of them by about 20%. Another, which moves 26 atoms, didn't converge there. At the same structures, 94 r²SCAN barriers, none of them O₂'s, differed in VASP by 0.05 eV (root mean square; 4% of their mean), and the oxide ion's by 9%. Against the RPA at the same structures, 131 barriers of F, Cl, N₂ and the oxide ion differed by 8% in r²SCAN, 4% in HSE06, 5% in DD-PBE0 and 14% in HISS (root mean squares, over their mean of 1.3 eV). These defects' prefactors weren't tested, and nor was the harmonic approximation. We know of no measured barrier or rate that is surely this defect's, so these values are unchecked."], "members": [{"member": "In:Ga:Zn = 5:1:3, cooled at 10 K/ps", "note": "Over 10 of 12 sites, with a standard error of about 0.12.", "r²SCAN": 0.93, "HSE06": 0.96, "DD-PBE0": 0.97, "HISS": 1.07, "HSE06, relaxed": 0.97}, {"member": "In:Ga:Zn = 5:1:6, cooled at 10 K/ps", "note": "Over 12 of 14 sites, with a standard error of about 0.14.", "r²SCAN": 0.9, "HSE06": 0.92, "DD-PBE0": 0.92, "HISS": 0.99, "HSE06, relaxed": 0.92}], "agreement": {"margin": 0.2, "all methods": {"on_each_member's_sign": {"agree": 2, "disagree": 0}, "on_each_pair's_order": {"agree": 0, "disagree": 0, "too_close_to_tell": 1}}, "HSE06 against r²SCAN": {"on_each_member's_sign": {"agree": 2, "disagree": 0}, "on_each_pair's_order": {"agree": 0, "disagree": 0, "too_close_to_tell": 1}, "mean_difference": 0.025, "mean_absolute_difference_as_percent_of_the_mean_size": 2.7, "mean_absolute_difference_in_changes_between_members_as_percent_of_their_mean_size": null}, "DD-PBE0 against r²SCAN": {"on_each_member's_sign": {"agree": 2, "disagree": 0}, "on_each_pair's_order": {"agree": 0, "disagree": 0, "too_close_to_tell": 1}, "mean_difference": 0.03, "mean_absolute_difference_as_percent_of_the_mean_size": 3.3, "mean_absolute_difference_in_changes_between_members_as_percent_of_their_mean_size": null}, "HISS against r²SCAN": {"on_each_member's_sign": {"agree": 2, "disagree": 0}, "on_each_pair's_order": {"agree": 0, "disagree": 0, "too_close_to_tell": 1}, "mean_difference": 0.115, "mean_absolute_difference_as_percent_of_the_mean_size": 12.6, "mean_absolute_difference_in_changes_between_members_as_percent_of_their_mean_size": null}, "HSE06, relaxed against r²SCAN": {"on_each_member's_sign": {"agree": 2, "disagree": 0}, "on_each_pair's_order": {"agree": 0, "disagree": 0, "too_close_to_tell": 1}, "mean_difference": 0.03, "mean_absolute_difference_as_percent_of_the_mean_size": 3.3, "mean_absolute_difference_in_changes_between_members_as_percent_of_their_mean_size": null}}}, {"quantity": "the mean over sites of log10 of the rate per second of the lowest hop found at charge −1 (F moves to another place), at 400 °C", "methods_and_checks": ["Plane-wave PAW DFT in our DFT code, in periodic amorphous cells of about 72 metal atoms that a learned potential quenched and r²SCAN relaxed. r²SCAN found the structures, and the hybrids are single points there. DD-PBE0 has 1/ε∞ of exact exchange, and HISS is a double range-separated hybrid. Each site is an O that was chosen at random, apart from its cell's others. \"HSE06, relaxed\" is no single point, but has each structure converged again in HSE06. At each charge DFT relaxed starting structures about the site. Where a first round of those gave a form of the wanted sort, with an even number of electrons, a learned potential proposed more. The lowest form of that sort was taken, which needn't be the lowest in the cell. Where hops were searched, it then settled, step by step, into any lower minimum that it reaches with its charge kept, either over less than 0.2 eV or, if that minimum is no hop away, by a way no higher than its lowest hop. The film wasn't annealed about it. Only the ion F⁻ was searched, between the film's atoms or in the place of an O that it pushes out. The first starts lay within about 3.5 Å of the chosen O, and were followed wherever they relaxed to. A hop moves the defect by over 1.5 Å, or changes which anions are bonded to each other. It keeps its charge all the way, and in r²SCAN has a barrier back of at least 0.15 eV. Ways on which the charge leaves for a band weren't aimed at, and don't count. A move of under 2.5 Å counts only if the ion both loses a metal and gains one. Changing places with an O was hardly searched. A hop may only cross the void that it's in, and leaving that can take several times as much, so the lowest doesn't show how mobile it is. A hop's barrier is r²SCAN's highest saddle over the start, with no zero-point energy or correction for images. Where it has several, those within 0.1 eV of that one were tested too, and some lower ones, as where its prefactor is large. Its rate adds the waiting time over any of them that lengthens the wait by a quarter or more in some method. An untested one may still be the slowest. A rate is along that one way, and counts no time in any minimum but the start. A hop's end may fall further. A single hop may be undone, so these aren't the activation energies of diffusion. A hop is a site's lowest of its sort in r²SCAN, even where the defect would sooner ionise. A site has no value where none of that sort was converged, and may have none where its search suggests a lower one, so those that have one needn't be typical. Nor has it one in a method in which the hop is shallow, with a filled level at its start or a counted saddle over the conduction edge or within 0.3 eV of it. Of a site's hops that end with the same sort of bonds among anions, only the lowest counts, and none does where a lower way was left unjoined. Rates are from harmonic transition-state theory with quantum modes and no thermal expansion, times Skodje and Truhlar's tunnelling factor for a parabolic barrier. A prefactor is one saddle's rate divided by exp(−barrier/kT), so it includes the zero-point energy, which the barrier leaves out. Every method's rate has r²SCAN's prefactor, in which any other mode within 15 cm⁻¹ of zero counts as 15. Two sites that lead to one form and hop count once. The methods share their sites, so they can agree on a difference that is only the sites' scatter. At 14 sites of seven such defects in two compositions, r²SCAN's search was repeated with about twice the starts and paths. Two, of F and Cl in an O's place, found lower starts and hadn't ended. Of the others' 14 lowest barriers, eight stayed within 0.05 eV, and six fell, by 3 to 23%, so a lower hop is often missed. Converged again in cells four times as large, in r²SCAN at the lower cutoff, 13 barriers moved by 0.06 eV (root mean square; 4% of their mean), and one of them by about 20%. Another, which moves 26 atoms, didn't converge there. At the same structures, 94 r²SCAN barriers, none of them O₂'s, differed in VASP by 0.05 eV (root mean square; 4% of their mean), and the oxide ion's by 9%. Against the RPA at the same structures, 131 barriers of F, Cl, N₂ and the oxide ion differed by 8% in r²SCAN, 4% in HSE06, 5% in DD-PBE0 and 14% in HISS (root mean squares, over their mean of 1.3 eV). These defects' prefactors weren't tested, and nor was the harmonic approximation. We know of no measured barrier or rate that is surely this defect's, so these values are unchecked."], "members": [{"member": "In:Ga:Zn = 5:1:3, cooled at 10 K/ps", "note": "Over 10 of 12 sites, with a standard error of about 0.78.", "r²SCAN": 6.1, "HSE06": 5.9, "DD-PBE0": 5.9, "HISS": 5.1, "HSE06, relaxed": 5.9}, {"member": "In:Ga:Zn = 5:1:6, cooled at 10 K/ps", "note": "Over 12 of 14 sites, with a standard error of about 0.94.", "r²SCAN": 6.2, "HSE06": 6.1, "DD-PBE0": 6.1, "HISS": 5.6, "HSE06, relaxed": 6.1}], "agreement": {"margin": 1.32, "all methods": {"on_each_member's_sign": {"agree": 2, "disagree": 0}, "on_each_pair's_order": {"agree": 0, "disagree": 0, "too_close_to_tell": 1}}, "HSE06 against r²SCAN": {"on_each_member's_sign": {"agree": 2, "disagree": 0}, "on_each_pair's_order": {"agree": 0, "disagree": 0, "too_close_to_tell": 1}, "mean_difference": -0.15, "mean_absolute_difference_as_percent_of_the_mean_size": 2.4, "mean_absolute_difference_in_changes_between_members_as_percent_of_their_mean_size": null}, "DD-PBE0 against r²SCAN": {"on_each_member's_sign": {"agree": 2, "disagree": 0}, "on_each_pair's_order": {"agree": 0, "disagree": 0, "too_close_to_tell": 1}, "mean_difference": -0.15, "mean_absolute_difference_as_percent_of_the_mean_size": 2.4, "mean_absolute_difference_in_changes_between_members_as_percent_of_their_mean_size": null}, "HISS against r²SCAN": {"on_each_member's_sign": {"agree": 2, "disagree": 0}, "on_each_pair's_order": {"agree": 0, "disagree": 0, "too_close_to_tell": 1}, "mean_difference": -0.8, "mean_absolute_difference_as_percent_of_the_mean_size": 13.0, "mean_absolute_difference_in_changes_between_members_as_percent_of_their_mean_size": null}, "HSE06, relaxed against r²SCAN": {"on_each_member's_sign": {"agree": 2, "disagree": 0}, "on_each_pair's_order": {"agree": 0, "disagree": 0, "too_close_to_tell": 1}, "mean_difference": -0.15, "mean_absolute_difference_as_percent_of_the_mean_size": 2.4, "mean_absolute_difference_in_changes_between_members_as_percent_of_their_mean_size": null}}}, {"quantity": "the mean over sites of the formation energy at charge −1, in eV", "methods_and_checks": ["Plane-wave PAW DFT in our DFT code, in periodic amorphous cells of about 72 metal atoms that a learned potential quenched and r²SCAN relaxed. r²SCAN found the structures, and the hybrids are single points there. DD-PBE0 has 1/ε∞ of exact exchange, and HISS is a double range-separated hybrid. Each site is an O that was chosen at random, apart from its cell's others. \"HSE06, relaxed\" is no single point, but has each structure converged again in HSE06. At each charge DFT relaxed starting structures about the site. Where a first round of those gave a form of the wanted sort, with an even number of electrons, a learned potential proposed more. The lowest form of that sort was taken, which needn't be the lowest in the cell. Where hops were searched, it then settled, step by step, into any lower minimum that it reaches with its charge kept, either over less than 0.2 eV or, if that minimum is no hop away, by a way no higher than its lowest hop. The film wasn't annealed about it. Only the ion F⁻ was searched, between the film's atoms or in the place of an O that it pushes out. The first starts lay within about 3.5 Å of the chosen O, and were followed wherever they relaxed to. A formation energy has the Fermi level at the same method's conduction edge, counts F from ½F₂ at rest, and has Kumagai and Oba's correction for a charge's images. A site that has no such form, as one that traps nothing, has no value. Two sites that lead to one form count once. The methods share their sites, so they can agree on a difference that is only the sites' scatter. At 30 sites of ten such defects in three compositions, r²SCAN's search was repeated with up to twice the starts and other random shakes. Of their 55 forms, 51 kept their energy within 0.05 eV. The other four differed by 0.3 to 0.5 eV (20 to 35% of r²SCAN's mean gap), two each way, so a search can miss a lower form. In cells four times as large, relaxed again in r²SCAN at the lower cutoff and with no new search, 55 formation energies moved by 0.13 eV, and 39 levels by 0.12 (root mean squares; both about 9% of that gap). Those of charged added O, of two holes and of two trapped electrons moved by up to 0.5. At the same structures, 16 r²SCAN levels differed in VASP by 0.04 eV, and 47 formation energies by 0.08 (root mean squares; 3 and 6% of that gap). No energy or level of this defect in an amorphous film was compared with a measurement, so those and their trends with composition are unchecked. In crystals, the enthalpies of making ZnF₂ and GaF₃ from their metals' oxides and F₂, with O₂ given off, were compared with measured ones, at 298 K and with r²SCAN's harmonic modes. HSE06's were 2.5% off (0.05 eV for each F; a root mean square), within our bar of 0.2 eV, r²SCAN's and DD-PBE0's 3%, and HISS's 6%. HSE06's gap of amorphous InGaZnO₄ is 21% under measured ones, and DD-PBE0's and HISS's are 8 to 9% over."], "members": [{"member": "In:Ga:Zn = 5:1:3, cooled at 10 K/ps", "note": "Over 12 of 12 sites, with a standard error of about 0.09. Hops were searched at 12 sites, which lets a form settle lower.", "r²SCAN": -2.91, "HSE06": -2.82, "DD-PBE0": -3.17, "HISS": -3.49, "HSE06, relaxed": -2.85}, {"member": "In:Ga:Zn = 5:1:6, cooled at 10 K/ps", "note": "Over 13 of 14 sites, with a standard error of about 0.08. Hops were searched at 14 sites, which lets a form settle lower.", "r²SCAN": -2.99, "HSE06": -2.93, "DD-PBE0": -3.28, "HISS": -3.58, "HSE06, relaxed": -2.96}], "agreement": {"margin": 0.12, "all methods": {"on_each_member's_sign": {"agree": 2, "disagree": 0}, "on_each_pair's_order": {"agree": 0, "disagree": 0, "too_close_to_tell": 1}}, "HSE06 against r²SCAN": {"on_each_member's_sign": {"agree": 2, "disagree": 0}, "on_each_pair's_order": {"agree": 0, "disagree": 0, "too_close_to_tell": 1}, "mean_difference": 0.075, "mean_absolute_difference_as_percent_of_the_mean_size": 2.5, "mean_absolute_difference_in_changes_between_members_as_percent_of_their_mean_size": null}, "DD-PBE0 against r²SCAN": {"on_each_member's_sign": {"agree": 2, "disagree": 0}, "on_each_pair's_order": {"agree": 0, "disagree": 0, "too_close_to_tell": 1}, "mean_difference": -0.275, "mean_absolute_difference_as_percent_of_the_mean_size": 9.3, "mean_absolute_difference_in_changes_between_members_as_percent_of_their_mean_size": null}, "HISS against r²SCAN": {"on_each_member's_sign": {"agree": 2, "disagree": 0}, "on_each_pair's_order": {"agree": 0, "disagree": 0, "too_close_to_tell": 1}, "mean_difference": -0.585, "mean_absolute_difference_as_percent_of_the_mean_size": 19.8, "mean_absolute_difference_in_changes_between_members_as_percent_of_their_mean_size": null}, "HSE06, relaxed against r²SCAN": {"on_each_member's_sign": {"agree": 2, "disagree": 0}, "on_each_pair's_order": {"agree": 0, "disagree": 0, "too_close_to_tell": 1}, "mean_difference": 0.045, "mean_absolute_difference_as_percent_of_the_mean_size": 1.5, "mean_absolute_difference_in_changes_between_members_as_percent_of_their_mean_size": null}}}]}